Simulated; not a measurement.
{"material": "amorphous Sn₅₈In₃₁Ge₁₁ oxide", "nominal_atomic_percent": {"Ge": 3.87, "In": 10.9, "O": 64.85, "Sn": 20.39}, "how_its_cells_were_made": "The learned potential PET-MAD-S 1.6 cooled 6 melts of about 100 atoms (starting temperature 3500 to 4100 K) at 77 to 91 K/ps, with its pressure corrected to DFT's, to 45% of their starting temperature, and then to 300 K in a few ps. VASP, in r²SCAN+rVV10 without spin, then relaxed each glass's atoms and volume at 0 K. Springs kept the hot anions from pairing. So fast a quench leaves more disorder than a real glass has, and the composition may really crystallise or unmix.", "cell": "Number 4 of 6. One cell's values scatter about the glass's.", "atoms_in_the_cell": {"Ge": 3, "In": 12, "O": 66, "Sn": 21}, "structure": {"method": "A learned potential's quench, last relaxed in r²SCAN+rVV10 by our DFT code.", "cubic_cell_side_angstrom": 10.925, "positions_angstrom": {"Ge": [[10.05, 0.34, 8.46], [1.74, 9.83, 4.73], [7.06, 6.05, 8.82]], "In": [[10.01, 6.56, 7.76], [5.89, 3.54, 4.29], [5.76, 7.61, 3.32], [9.18, 4.13, 0.01], [7.37, 10.08, 7.24], [3.17, 4.95, 2.59], [1.09, 3.71, 5.23], [3.88, 5.96, 9.23], [1.86, 8.75, 8.29], [6.93, 2.42, 9.16], [7.17, 8.16, 10.78], [3.93, 2.56, 7.02]], "O": [[2.62, 6.94, 10.73], [8.3, 8.13, 6.65], [10.71, 4.79, 3.87], [4.55, 1.06, 10.78], [1.8, 8.43, 3.6], [8.35, 2.25, 10.67], [9.05, 10.66, 9.73], [7.3, 4.61, 9.97], [8.11, 4.51, 5.05], [8.54, 10.44, 4.32], [10.16, 2.15, 8.23], [10.44, 4.78, 9.36], [3.51, 9.77, 1.48], [7.48, 2.26, 3.95], [2.67, 3.56, 1.08], [3.85, 4.69, 7.25], [1.34, 0.68, 4.29], [4.12, 6.84, 2.34], [5.74, 9.6, 10.62], [6.17, 10.71, 5.53], [10.06, 7.76, 3.21], [6.8, 6.9, 1.54], [10.86, 9.82, 5.04], [2.0, 3.1, 3.41], [10.79, 4.43, 6.86], [2.05, 1.95, 9.69], [4.66, 4.62, 10.78], [3.02, 9.88, 9.65], [1.07, 9.13, 0.65], [3.47, 10.46, 4.38], [8.33, 5.34, 7.46], [10.61, 7.13, 5.7], [8.49, 9.3, 0.88], [5.55, 5.54, 4.89], [5.45, 9.2, 7.73], [4.2, 2.52, 4.95], [10.21, 10.57, 2.19], [9.27, 10.82, 6.98], [0.11, 4.27, 0.9], [8.04, 4.37, 1.81], [0.58, 7.26, 8.89], [4.67, 7.97, 5.2], [10.01, 2.41, 5.11], [5.01, 1.19, 2.77], [5.78, 6.71, 9.92], [10.17, 6.82, 0.47], [2.37, 5.62, 4.78], [6.63, 0.45, 8.71], [2.34, 9.35, 6.33], [4.89, 2.8, 8.85], [0.69, 10.54, 8.82], [10.06, 2.18, 2.55], [1.84, 2.67, 6.87], [7.32, 2.74, 7.15], [2.15, 4.61, 9.49], [0.0, 1.26, 0.18], [2.17, 1.0, 1.65], [6.01, 6.31, 7.38], [3.98, 0.48, 7.36], [3.26, 7.26, 7.72], [5.19, 4.23, 2.46], [8.29, 7.23, 9.24], [7.22, 0.64, 1.65], [1.52, 6.32, 2.12], [7.63, 7.39, 4.28], [6.03, 9.59, 2.84]], "Sn": [[8.97, 0.5, 0.66], [6.8, 0.34, 3.69], [3.67, 2.9, 10.44], [2.67, 8.03, 1.57], [9.27, 8.55, 4.92], [7.28, 6.25, 5.86], [3.17, 1.37, 3.51], [0.84, 5.94, 10.59], [6.23, 5.12, 0.96], [0.68, 6.64, 3.96], [3.96, 6.28, 6.09], [4.82, 10.64, 9.09], [1.66, 0.05, 10.72], [10.22, 8.58, 1.41], [5.26, 10.69, 1.29], [9.06, 3.37, 6.68], [9.04, 3.69, 3.45], [4.41, 9.82, 6.08], [0.88, 3.36, 8.51], [0.92, 2.59, 1.54], [10.23, 0.6, 4.01]]}}, "density": {"method": "The volume that VASP's r²SCAN+rVV10 gave after the learned potential's quench.", "known_error": "It was 4% from the measured density (root mean square) in 45 oxide glasses and dense films.", "g_per_cm3": 6.55}, "thermal_conductivity": {"method": "Calculated by the harmonic theory of Allen and Feldman, in r²SCAN+rVV10 without spin, by our plane-wave PAW DFT code. That relaxed the cell's atoms again at its volume, to 0.003 eV/Å, and found its force constants by perturbation theory, at 500 eV and Γ. They were interpolated to 4×4×4 wavevectors, with the long-ranged forces of the Born charges. A mode's diffusivity sums its couplings to the others by the heat flux, and we gave that sum's delta function a Gaussian's standard deviation of 1 meV, which is four spacings of the lower half of the modes. The modes have Bose–Einstein statistics, and the structure is frozen at every temperature. Anharmonicity, the long free paths of sound waves, any electrons' heat and a film's interfaces are left out.", "known_error": "It usually reads low, and it failed its check on films. For about 55 bulk oxide glasses at room temperature, it gave a median 0.8 of the measured value, and 0.65 to 1.1 for eight in ten. About a quarter of those were measured as diffusivities, which we multiplied by our own heat capacities. For 19 oxide and nitride films the median was 0.8 too, but that range was 0.5 to 1.6, and it predicted the changes between one laboratory's films no better than assuming none. In–Zn and In–Ga–Zn oxides read 0.45 to 0.75, and no oxide of Hf or Zr could be checked. Other temperatures are nearly unchecked, and the cold values can be much lower still, as Si₃N₄'s was at 100 K.", "at_300_k_w_per_m_k": 0.822, "along_x_y_and_z_at_300_k_w_per_m_k": [0.892, 0.787, 0.786], "by_temperature_w_per_m_k": {"100 K": 0.452, "150 K": 0.597, "200 K": 0.699, "250 K": 0.771, "300 K": 0.822, "400 K": 0.885, "500 K": 0.92, "600 K": 0.941}}, "dielectric_response": {"method": "Perturbation theory in r²SCAN+rVV10 by our DFT code, on a shifted 2×2×2 mesh, with the ions' part from the harmonic modes at Γ. One soft mode can dominate that part in a cell.", "known_error": "These weren't themselves checked against measurements. In 356 oxide cells both constants were a median 2% above those of a method in VASP, whose static constant erred by about 25% against measured oxides. That one was 1.6 to 1.8 times too high for five of nine films with much La or Zr, and only 0.4 to 0.6 of the four highest measured constants, those of Nb₂O₅, SrTa₂O₆, LaLuO₃ and a bismuth borate.", "electronic_dielectric_constant": 4.3, "static_dielectric_constant": 14.8, "mean_born_charges_e": {"Ge": 3.54, "In": 3.36, "O": -2.09, "Sn": 4.13}}, "run_times": ["r²SCAN+rVV10 relaxation, perturbation theory with a field and Allen–Feldman sums in our DFT code (102 atoms): 794 s on 16 vCPUs (Intel Xeon)."]}